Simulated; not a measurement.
{"formula": "Pb2CuCl6", "space_group": "P2_1/c", "property": "band gap", "method": {"name": "HSE06, without phonons or spin–orbit coupling, but for the values that name the coupling", "program": "dft", "known_error": "In our tests on 44 magnetic insulators of 3d metals, HSE06 missed the measured gap, mostly an edge of absorption, by 0.7 eV on average, and was usually too wide."}, "notes": ["The least direct gap is taken within one spin.", "HSE06's band edges were sought on its k-mesh, at points where the ground state's bands lie at or near their edges, and where its own levels pointed to a narrower gap. So a place that symmetry doesn't fix is usually taken from those bands, and is only rough.", "Excitations within a partly filled d shell can absorb light far below this gap.", "That is with the moments along c, and is only an estimate, since a magnet's band edges may be other states in the two methods.", "Coordinates of k are in the reciprocal axes of the conventional cell.", "The remaining notes are on the crystal's structure and ground state.", "r²SCAN binds monovalent Cu in halides too weakly against divalent Cu and the metal, by 0.3 to 0.5 eV for each Cu atom in our tests against measurement. So it makes the real CuCl, CuBr and CuI unstable, and halides with less Cu too stable.", "r²SCAN+rVV10 can choose the wrong magnetic order, or give one to a crystal that really has none."], "caution": "The crystal's structure or ground state is in some doubt; see the notes after the results.", "structure": {"cell": {"a": 6.25, "b": 7.783, "c": 10.886, "beta": 123.57}, "sites": [["Pb", "4e", 0.2705, 0.1075, 0.7305], ["Cu", "2a", 0, 0, 0], ["Cl", "4e", 0.1372, 0.0234, 0.242], ["Cl", "4e", 0.2215, 0.677, 0.052], ["Cl", "4e", 0.3605, 0.1519, 0.0483]], "relaxed_in": "r²SCAN+rVV10", "starting_structure": "a calculated one from the Alexandria database"}, "values": {"band_gap_eV": 2.66, "gap_type": "indirect", "valence_top_at": "near k = (0, 0.27, 0)", "conduction_bottom_at": "zone-boundary point k = (0.5, 0, 0)", "least_direct_gap_eV": 2.7, "least_direct_gap_at": "near k = (0, 0.27, 0)", "band_gap_with_spin_orbit_eV": 2.65, "sizes_of_the_largest_moments_within_atomic_spheres_μB": {"Cu": 0.66}}, "ground_state": {"method": "r²SCAN+rVV10", "program": "dft", "energy_above_hull_meV_per_atom": 13, "band_gap_eV": 1.08, "band_gap_with_spin_orbit_eV": 1.07, "magnetic_order": "ferromagnetic", "kind_of_order_is_decided_in_this_method": false}, "notes_on_the_results": {"notes": ["Both edges belong to the minority spin.", "The gap with spin–orbit coupling is HSE06's, less the 0.01 eV that the coupling takes from the gap in r²SCAN+rVV10 on this structure.", "The remaining notes are on the crystal's structure and ground state.", "The magnetic order is undecided, since the lowest states are too close to rank with confidence.", "The gap depends on the order: in r²SCAN+rVV10 and on the same k-points, another state, with opposed spins and no net moment, has a gap that is 0.06 eV wider."]}, "run_times": {"this_property": ["HSE06 single point with band energies (18 atoms, 24 k-points, bands at 7 k-points, spin-polarised): 3.1 min on 16 vCPUs (Intel Xeon)."]}}